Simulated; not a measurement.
{"formula": "Bi", "space_group": "R-3m", "property": "sound speeds, the Debye temperature, and rough estimates of the thermal conductivity", "method": {"name": "Christoffel's equation for sound, starting from the crystal as relaxed in vdW-DF2", "program": "VASP 6.6.1", "run_in": "vdW-DF2", "by_quantity": ["Debye temperature, longitudinal speed of sound, transverse speed of sound: vdW-DF2, from the elastic constants"], "in_general": "The elastic constants, from strained cells in the ground state's own method, give the speeds and the Debye temperature. Cahill's model gives the conductivity of a glass, and Slack's formula a rough one for the crystal, with no scattering calculated and the anharmonicity guessed from Poisson's ratio. In our test on 51 measured crystals, with r²SCAN's elastic constants, Slack's was typically off by a factor of 2.6, either way. The ground state's own program gives the stresses. Our own scripts fit the elastic constants to them, and apply the published formulas."}, "values": {"longitudinal_sound_speed_of_a_polycrystal_in_km/s": 2.03, "shear_sound_speed_of_a_polycrystal_in_km/s": 1.08, "Debye_mean_of_the_sound_speeds_in_km/s": 1.13, "highest_sound_speed_in_any_direction_in_km/s": 2.56, "lowest_sound_speed_in_any_direction_in_km/s": 0.78, "acoustic_impedance_of_a_polycrystal_in_MRayl": 16.7, "Debye_temperature_from_the_elastic_constants_in_K": 97, "least_lattice_thermal_conductivity_at_300_K_by_Cahill's_model_in_W/(m_K)": 0.19, "lattice_thermal_conductivity_at_300_K_by_Slack's_formula_in_W/(m_K)": 1.3}, "structure": {"cell": {"a": 4.711, "c": 13.163}, "sites": [["Bi", "6c", 0, 0, 0.2289]], "relaxed_in": "vdW-DF2", "starting_structure": "a measured one from the Crystallography Open Database"}, "notes_on_the_results": {"notes": ["Sound, from the elastic constants by VASP's vdW-DF2: in a polycrystal 2.03 km/s lengthwise and 1.08 in shear, from a bulk modulus of 21.0 GPa, a shear modulus of 9.6 GPa and a density of 8.23 g/cm³. Its acoustic impedance is 16.7 MRayl.", "The three waves' speeds in km/s are 2.53, 1.53 and 0.78 along a; 1.53, 0.89 and 0.89 along c. Over all directions they range from 0.78 to 2.56.", "Debye temperature: 97 K, from a mean speed of 1.13 km/s, which is over the single crystal's directions and weights the slowest waves most.", "Cahill's model gives 0.19 W/(m K) at 300 K for the conductivity that its lattice would have as a glass, which is roughly the least that it could have.", "Slack's formula gives 1.3 W/(m K) at 300 K, for 2 atoms in the primitive cell and a Grüneisen parameter of 1.78, which is only guessed from Poisson's ratio, 0.30. No scattering of phonons was calculated."]}, "run_times": {"this_calculation": ["The learned potential PET-OMat, finite-difference Hessian to precondition DFT's relaxation, 4 runs (2 atoms): 8 s each on 4 vCPUs (AMD EPYC), summing to 32 s.", "VASP, vdW-DF2 relaxation in a fixed cell for the elastic constants, 4 runs (2 atoms, 17×17×17 k-mesh, 3 steps): 7.0 to 12 min each on 16 vCPUs, summing to 35 min.", "Together these used 9.5 vCPU-hours."]}}